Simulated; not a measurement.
{"formula": "PdCu4Zn4", "space_group": "I4/mmm", "property": "Bader charges", "method": {"name": "r²SCAN, with Bader's analysis of the density", "program": "our DFT code", "known_error": "In our tests on over 100 crystals, our DFT code's and VASP's mean charges of an element differed by 0.01 e in the median, and by about 0.3 e at most, in perchlorates, where our DFT code's match a calculation with all the electrons."}, "notes": ["A Bader charge is not an oxidation state: in a salt it's usually smaller, and in an alloy it also counts how the atoms share the space.", "Our own script averages the atoms' charges, and gives any maximum of the density on a bond between two like atoms of a non-metal or metalloid to those atoms.", "Electrons between the atoms, as in an electride, count as an atom's unless the density has a maximum there."], "values": {"mean_charges_e": {"Pd": -0.61, "Cu": -0.08, "Zn": 0.24}, "mean_basin_volumes_Å3": {"Pd": 16.8, "Cu": 12.4, "Zn": 12.1}}, "structure": {"cell": {"a": 7.924, "c": 3.654}, "sites": [["Pd", "2a", 0, 0, 0], ["Cu", "8i", 0.3401, 0, 0], ["Zn", "8h", 0.3306, 0.3306, 0]], "relaxed_in": "r²SCAN", "starting_structure": "a calculated one from the Alexandria database"}, "ground_state": {"method": "r²SCAN", "program": "our DFT code", "energy_above_hull_meV_per_atom": 35, "magnetic_order": "none"}, "run_times": {"this_property": ["Our DFT code, r²SCAN single point with Bader charges (9 atoms, 1,029 k-points): 38 s on 4 vCPUs (AMD EPYC)."]}}